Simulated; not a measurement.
{"formula": "AuSnTe", "space_group": "Pca2_1", "property": "electric field gradients and quadrupole couplings", "method": {"name": "r²SCAN+rVV10", "program": "dft", "known_error": "These runs use's own PAW data, which differ from the ground state's."}, "notes": ["The gradients are for atoms at rest. Vzz is the tensor's principal value of largest size. A coupling is the size of eQVzz/h, for the isotope's tabulated quadrupole moment Q (Stone, IAEA, INDC(NDS)-0833, 2021).", "Spin–orbit coupling is left out, which can move the gradients at and beside Au, Sn and Te. In our tests it moved some heavy elements' by next to nothing, and Bi's in Bi₂Se₃ by over half."], "caution": "Some of these results are doubtful; see the notes after them.", "structure": {"cell": {"a": 6.75, "b": 6.772, "c": 6.774}, "sites": [["Au", "4a", 0.0081, 0.2401, 0], ["Sn", "4a", 0.1202, 0.1235, 0.3745], ["Te", "4a", 0.128, 0.6273, 0.1231]], "relaxed_in": "r²SCAN+rVV10", "starting_structure": "a calculated one from the Alexandria database"}, "values": {"sites": {"Au": {"Vzz_1e21_V_per_m2": -3.46, "asymmetry": 0.46, "Vzz_axis": "at 66° to its shortest bond (to Sn)", "isotope": "197Au", "quadrupole_coupling_size_MHz": 45.8, "highest_NQR_line_MHz": 23.7}, "Sn": {"Vzz_1e21_V_per_m2": 8.0, "asymmetry": 0.08}, "Te": {"Vzz_1e21_V_per_m2": -9.51, "asymmetry": 0.34}}}, "ground_state": {"method": "r²SCAN+rVV10", "program": "dft", "energy_above_hull_meV_per_atom": 19, "magnetic_order": "none"}, "notes_on_the_results": {"notes": ["At Au, a coarser mesh of k-points changes the gradient by 7%.", "By Löwdin's projections in the DFT code, Au's d orbitals hold 9.58 electrons, and dxy + dx²−y² − (dxz + dyz)/2 − dz² is +0.01, with z along the axis of Vzz. These counts move charge from anions to cations, so they compare only between sites with like neighbours, and to about 0.03 electron. A positive imbalance makes Vzz more positive, but uneven p orbitals, which aren't counted, often outweigh it.", "The gradient at Au is less sure than the known error says. Those of linear gold(I) were 11 to 38% too small, and those of square-planar gold(III) up to 1.9 mm/s off, most of all where the measured one is near zero.", "At Sn and Te, a coarser mesh of k-points may change the gradient by up to a quarter, or by 0.04 × 10²¹ V/m² where it is small.", "The remaining notes are on the crystal's structure and ground state.", "The crystal lies 19 meV per atom above another structure of this formula, one built by analogy with a form of PtSnTe, in space group P2_13."]}, "run_times": {"this_property": ["r²SCAN+rVV10 single point with electric field gradients (12 atoms, 588 k-points): 3.0 min on 4 vCPUs (Intel Xeon).", "r²SCAN+rVV10 single point with electric field gradients on a coarser k-mesh as a check (12 atoms, 288 k-points): 64 s on 4 vCPUs (Intel Xeon).", "r²SCAN+rVV10 single point (12 atoms, 288 k-points): 25 s on 16 vCPUs (AMD EPYC).", "Together these used 23 vCPU-minutes."]}}